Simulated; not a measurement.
{"formula": "Na3CoO3", "space_group": "P-1", "property": "surface energy and band edges", "of": {"face": "(1 0 0)", "termination": "Na, with Co at 0.44 Å beneath it as cut"}, "method": {"name": "r²SCAN+U (U = 2.3 eV on Co) on a slab, with HSE06 for the band edges that are marked so", "program": "dft", "known_error": "Magnets with a gap are untested, and on ten faces of other crystals ionisation energies were on average 0.8 eV too low in r²SCAN and 0.4 eV off in HSE06, and up to 1.7 and 1.1 too low. No slab in those tests had a U."}, "notes": ["The slab was started in the crystal's magnetic order, and no other was tried at the face.", "The moments are sizes, for each element's outermost atoms, however deep those lie. Each is within a sphere whose radius is about 0.4 of its atom's shortest bond, so a change in that bond at the face changes the value by that alone.", "The cut breaks 11.9 Na–O (2.36 to 2.48 Å) and 6.0 Co–O (1.96 Å) bonds per nm², for the two new faces together.", "The slab is bare and stoichiometric. A learned potential (PET-OMat) chose its cut and starting positions, from which r²SCAN+U relaxed it, with its middle held. A reconstruction may have been missed.", "The remaining notes are on the crystal's structure and ground state.", "In our tests on oxides, the gap in r²SCAN with a U missed measured ones by 0.5 eV on average, and was about as often too wide as too narrow.", "r²SCAN+U can choose the wrong magnetic order, or give one to a crystal that really has none."], "caution": "Some of these results are doubtful; see the notes after them.", "values": {"surface_energy_J_per_m2": 0.68, "ionisation_energy_eV": 4.1, "electron_affinity_eV": 1.89, "ionisation_energy_hse06_eV": 4.85, "electron_affinity_hse06_eV": 1.35, "gap_at_face_eV": 2.21, "tensile_surface_stress_averaged_over_directions_N_per_m": 0.1, "outer_atoms_move_out_from_slab_middle_A": {"Na": -0.06}, "moment_within_spheres_of_topmost_atoms_μB": {"Co": 2.68}, "their_moment_within_spheres_in_the_crystal_μB": {"Co": 2.75}}, "structure": {"cell": {"a": 5.69, "b": 5.878, "c": 6.325, "alpha": 64.38, "beta": 89.37, "gamma": 85.55}, "sites": [["Na", "2i", 0.0632, 0.245, 0.2561], ["Na", "2i", 0.357, 0.7293, 0.0201], ["Na", "2i", 0.4385, 0.7315, 0.5549], ["Co", "2i", 0.1404, 0.3086, 0.6905], ["O", "2i", 0.1945, 0.5758, 0.374], ["O", "2i", 0.2421, 0.0292, 0.6554], ["O", "2i", 0.2534, 0.4069, 0.8999]], "relaxed_in": "r²SCAN+U (U = 2.3 eV on Co)", "starting_structure": "a measured one from the Crystallography Open Database", "slab": {"atoms": 84, "thickness_A": 17.0, "surface_cell": {"a": 6.51, "b": 10.33, "gamma": 94.7}}}, "ground_state": {"method": "r²SCAN+U", "program": "dft", "energy_above_hull_meV_per_atom": 0, "magnetic_order": "antiferromagnetic"}, "notes_on_the_results": {"notes": ["In HSE06 the crystal and the slab may have their open shells in different states, so its band edges are less sure.", "In the slab's middle, the orbitals that have a U started from the crystal's own filling. Near its faces they went on from a thinner slab's, which had started from that too. The free atoms were slightly shaken. Some or all of the outer Co ions ended in another filling than the crystal's. The outer ions' other fillings weren't searched, and one may lie lower.", "Another cut of this face gives 0.56 J/m².", "The remaining notes are on the crystal's structure and ground state.", "Learned potentials relaxed some other structures of this formula and put them higher, and DFT didn't calculate them, so one may still be lower."]}, "run_times": {"this_property": ["The learned potential PET-OMat, first guess at the structure, which DFT may not use (28 atoms): 16 s on 4 vCPUs (AMD EPYC).", "The learned potential PET-OMat, screening and relaxations of candidate slabs, 6 runs: from 8 s (at most 96 atoms) to 12 min (at most 200 atoms, 7 faces) on 16 vCPUs (AMD EPYC), summing to 29 min.", "r²SCAN+U relaxation in a fixed cell, 12 runs (spin-polarised): from 42 s (28 atoms, 40 k-points, 5 steps) to 8.8 min (168 atoms, 4 k-points, cell with vacuum, 5 steps) on 16 vCPUs (AMD EPYC), summing to 25 min.", "r²SCAN+U relaxation in a fixed cell (252 atoms, 4 k-points, spin-polarised, cell with vacuum, 6 steps): 10 min on 32 vCPUs (AMD EPYC).", "r²SCAN+U single point, 18 runs (spin-polarised): from 11 s (28 atoms, 40 k-points) to 8.6 min (252 atoms, 4 k-points, cell with vacuum) on 16 vCPUs (AMD EPYC), summing to 24 min.", "r²SCAN+U single point with band energies, 6 runs (spin-polarised): from 9 s (28 atoms, 24 k-points, bands at 1 k-point) to 29 min (252 atoms, 4 k-points, bands at 14 k-points, cell with vacuum) on 16 vCPUs (AMD EPYC), summing to 44 min.", "HSE06 single point with band energies (28 atoms, 24 k-points, bands at 2 k-points, spin-polarised): 60 s on 16 vCPUs (AMD EPYC).", "HSE06 single point, 2 runs (56 atoms, 4 k-points, spin-polarised, cell with vacuum): 72 to 76 min each on 16 vCPUs (AMD EPYC).", "HSE06 single point (168 atoms, 1 k-point, spin-polarised, cell with vacuum): 59 min on 32 vCPUs (Intel Xeon).", "HSE06 single point, unfinished, 2 runs (56 atoms, 6 k-points, spin-polarised, cell with vacuum): 5.0 h each on 16 vCPUs (AMD EPYC).", "Together these used 269 vCPU-hours.", "These runs were for 5 cuts of its faces together."]}}